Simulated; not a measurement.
{"formula": "CrAlP", "space_group": "I4mm", "property": "orbital make-up of the electronic states", "method": {"name": "r²SCAN, with Löwdin's projections of the states", "program": "our DFT code", "known_error": "In our tests on 61 crystals, our DFT code and VASP agreed within 0.05 eV on a centre and 1 point on a share nine times in ten, but another choice of orbitals often changes a share by 10 to 60% of itself, and typically moves a centre by 0.1 eV, or by 0.3 for an early metal's d and 0.7 for a metal's p."}, "notes": ["Our DFT code projects the states on free atoms' orbitals, made orthogonal by Löwdin's method, and our own script averages over energy, so counts and shares are approximate.", "A shell's centre is the mean energy of the middle 80% of its filled states, over all its element's atoms, and its marks are the means around their 10% and 90% points. Its count includes its share of the bonds, so a formally empty shell has one too.", "Energies are from the valence-band top, and states are counted down to −17 eV. A shell may have gaps between its marks, so its centre is a mean and needn't be a level. Weight in a distant band can pull a mark far out, and the centre too.", "The shares of the highest filled and the lowest empty state are means over any states that are degenerate with them. Those within 0.3 eV can differ, since a flatter band nearby can outweigh that state.", "The rest of the states lies in shells that aren't named, such as most elements' outer s, or in no orbital, as between the atoms. Most metals' empty p shells aren't projected on, so their neighbours' counts and shares take in part of that weight.", "The remaining notes are on the crystal's structure and ground state.", "r²SCAN puts the magnetic metals Cr, Fe and Co too low in energy beside many of their compounds, so one that has been made can seem unstable, most of all where that element is among its competing phases."], "caution": "The crystal's structure or ground state is in some doubt; see the notes after the results.", "structure": {"cell": {"a": 3.032, "c": 7.942}, "sites": [["Cr", "2a", 0, 0, 0], ["Al", "2a", 0, 0, 0.3156], ["P", "2a", 0, 0, 0.6308]], "relaxed_in": "r²SCAN", "starting_structure": "a calculated one from the Alexandria database"}, "values": {"filled_shells": {"Cr 3d": {"electrons_per_atom": 5.6, "centre_eV": -2.21, "lower_mark_eV": -6.0, "upper_mark_eV": -0.6}, "Al 3p": {"electrons_per_atom": 2.1, "centre_eV": null, "lower_mark_eV": null, "upper_mark_eV": -1.5}, "P 3p": {"electrons_per_atom": 3.4, "centre_eV": -5.38, "lower_mark_eV": -8.6, "upper_mark_eV": -2.3}}, "shares_within_0.3_eV_of_the_valence_band_top_percent": {"Cr 3d": 97, "Al 3p": 1, "P 3p": 1, "the rest": 1}, "shares_within_0.3_eV_of_the_conduction_band_bottom_percent": {"Cr 3d": 72, "P 3p": 13, "Al 3p": 5, "the rest": 9}, "shares_of_the_highest_filled_state_percent": {"Cr 3d": 99, "the rest": 1}, "shares_of_the_lowest_empty_state_percent": {"Cr 3d": 70, "P 3p": 14, "Al 3p": 5, "the rest": 10}}, "ground_state": {"method": "r²SCAN", "program": "our DFT code", "energy_above_hull_meV_per_atom": 208, "magnetic_order": "none"}, "notes_on_the_results": {"notes": ["Part of Al 3p lies far down, among the s bands, which pull its lower mark down to −13.1 eV, and can pull its centre too, which comes out at −5.43 eV, so neither is given as a value.", "The remaining notes are on the crystal's structure and ground state.", "In r²SCAN, a gap as narrow as this crystal's is often half the real one, or less."]}, "run_times": {"this_property": ["Our DFT code, r²SCAN single point with density of states (3 atoms, 10×10×10 k-mesh, 20×20×20 k-mesh for the density of states): 16 s on 4 vCPUs (AMD EPYC)."]}}